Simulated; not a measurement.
{"formula": "Y2NiPd", "space_group": "P2_1/m", "property": "Bader charges", "method": {"name": "r²SCAN, with Bader's analysis of the density", "program": "our DFT code", "known_error": "In our tests on over 100 crystals, our DFT code's and VASP's mean charges of an element differed by 0.01 e in the median, and by about 0.3 e at most, in perchlorates, where our DFT code's match a calculation with all the electrons."}, "notes": ["A Bader charge is not an oxidation state: in a salt it's usually smaller, and in an alloy it also counts how the atoms share the space.", "Our own script averages the atoms' charges, and gives any maximum of the density on a bond between two like atoms of a non-metal or metalloid to those atoms.", "Electrons between the atoms, as in an electride, count as an atom's unless the density has a maximum there."], "structure": {"cell": {"a": 5.47, "b": 4.399, "c": 7.035, "beta": 90.67}, "sites": [["Y", "2e", 0.1387, 0.25, 0.307], ["Y", "2e", 0.3588, 0.25, 0.826], ["Ni", "2e", 0.8738, 0.25, 0.9666], ["Pd", "2e", 0.6517, 0.25, 0.4574]], "relaxed_in": "r²SCAN", "starting_structure": "a calculated one from the Open Quantum Materials Database"}, "values": {"mean_charges_e": {"Y": 1.56, "Ni": -1.53, "Pd": -1.6}, "mean_basin_volumes_Å3": {"Y": 16.6, "Ni": 23.8, "Pd": 27.7}}, "ground_state": {"method": "r²SCAN", "program": "our DFT code", "energy_above_hull_meV_per_atom": 11, "magnetic_order": "none"}, "run_times": {"this_property": ["Our DFT code, r²SCAN single point with Bader charges (8 atoms, 540 k-points): 12 s on 16 vCPUs (AMD EPYC)."]}}